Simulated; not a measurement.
{"conductor": "Ru (hcp)", "grain_boundary": "asymmetric 22° boundary (10 -9 -1 7)/(5 -11 6 7)", "guest": "C", "series": ["One C atom in each repeat of the asymmetric 22° boundary (10 -9 -1 7)/(5 -11 6 7) of Ru (hcp)"], "method_of_the_energies": "Plane-wave PAW DFT in our DFT code, at 0 K, without vibrations or spin–orbit coupling. The periodic cell has 272 atoms, and two boundaries about 16 Å apart, which an inversion makes alike. r²SCAN relaxed its atoms (to 0.015 eV/Å, on a coarser mesh, and without the program's test for saddles) and its third vector. The energies are single points on a mesh of 18 k-points in the whole zone, in a single layer along the normal, with a Gaussian smearing of 0.15 eV extrapolated to none, and with the search for lower electronic states on. Those in PBEsol and RPBE are on r²SCAN's structures, scaled evenly to each method's own bulk volume. The plane waves fade out smoothly around 540 eV in r²SCAN, 510 eV in PBEsol and 510 eV in RPBE. The segregation energy is the cost of moving the guest to the boundary from the perfect crystal, so a negative one favours the boundary. In the perfect crystal the guest has the lowest of 3 forms that r²SCAN relaxed, in holes that a learned potential proposed or in an atom's place. That cell is fixed, and has 144 sites and 66 k-points. Any of the host's atoms that are gained or lost count at the bulk's energy. The clean boundary has the same cutoffs and k-points.", "method_of_the_resistance": "Landauer transmission at zero bias between two semi-infinite perfect crystals, from plane-wave PAW DFT in our DFT code, in r²SCAN, PBEsol and LAK (the meta-GGA of Lebeda, Aschebrock and Kümmel), all on one structure. The junction's potential comes from a slab of 400 atoms, with about 15 Å or more of each crystal, k-points that span 38 Å or more, a Gaussian smearing of 0.1 eV and no search for lower electronic states. Each crystal's potential comes from a bulk run of its own. The plane waves fade out smoothly around 540 eV in r²SCAN, 510 eV in PBEsol and 570 eV in LAK. The conductance per area, G, is averaged over the electrons' energies at 300 K, with the atoms at rest, and is summed over 50 inequivalent k-points in r²SCAN, on a fixed mesh of 12×8. With G₁ and G₂ the perfect crystals' ballistic conductances, the specific resistance is 1/G − (1/G₁ + 1/G₂)/2, a formula that takes the arriving electrons' directions to be randomised. 1 fΩ m² is 10⁻¹⁵ Ω m². The junction is one boundary of the periodic cell, cut midway to the next on each side, and not relaxed again. The program's second, refined self-consistent run was left out.", "structure_found_by": "The clean boundary is the lowest that r²SCAN relaxed after a search on learned potentials. The learned potential PET-MAD relaxed one C atom in each of 159 of the boundary's holes, which gave 101 unlike sites that lie within 4 Å of its plane and beside a disturbed atom. This series takes that potential's three lowest, and others spread evenly over its ranks. This one was number 85 from the lowest, and r²SCAN relaxed it, with no annealing. The guests repeat with the cell.", "tests": "For three lone O and C atoms at such boundaries in Ru and Cu, finer meshes at the boundary changed the segregation energy by at most 0.025 eV (2.5%). A finer sum over k-points, with 15 Å of each crystal in place of 11, changed the added resistance by at most 3% of itself. Thicker grains weren't tested with a guest. Without one, grains about 1.7 times as thick changed the resistance by 7% in MoSi2, by 4% in Cu and by under 2% in seven other conductors. On 15 ordered grain boundaries in 11 conductors, 25 Å of each crystal in the slab changed the resistance by at most 0.5%. As a second code, SIESTA with TBtrans repeated 21 of our smaller general boundaries and faults in PBEsol, on the same structures and by the same formula. Of those, 9 had guests, and all were drawn at random. Our DFT code's whole resistance differed from SIESTA's by a median 0.9%, and by at most 19%.", "lab_check": "We found no usable measurement of what a known amount of an impurity adds to a boundary's resistance. On elemental metals' clean boundaries this method missed its lab check, as in earlier studies, since real polycrystals resisted up to several times as much. These energies haven't been compared with measurements.", "geometry": {"chosen": "At random, from the boundaries with unlike planes on the two sides that fit a small periodic cell, are turned by over 15° and lie over 10° from a symmetric one. It stands for a general boundary, but isn't a draw from a real film's.", "lower grain": {"plane": "(10 -9 -1 7)", "along_x": "[-1 -4 5 -3]"}, "upper grain": {"plane": "(5 -11 6 7)", "along_x": "[-4 -1 5 -3]"}, "disorientation_deg": 22, "that_smallest_equivalent_rotation's_axis_from_the_boundary's_normal_deg": 68, "largest_strain_of_either_grain_in_the_plane_percent": 0.0, "r²SCAN_lattice_constants_A": [2.704, 2.704, 4.262]}, "guests_per_nm2": 0.84, "segregation_energy_eV": {"r²SCAN": 0.04, "PBEsol": 0.07, "RPBE": 0.04}, "resistance": {"r²SCAN": {"specific_resistance_fOhm_m2": 0.709, "conductance_per_fOhm_m2": 0.7473, "perfect_crystal's_ballistic_conductance_per_fOhm_m2": {"lower grain": 1.57, "upper grain": 1.61}, "percent_of_channels_reflected": {"lower grain": 52.4, "upper grain": 53.5}, "percent_that_must_reflect_for_want_of_a_channel_at_the_same_wavevector_of_this_cell": {"lower grain": 2.0, "upper grain": 4.0}, "change_in_the_resistance_on_every_other_k_point_percent": -0.2}, "PBEsol": {"specific_resistance_fOhm_m2": 0.714, "conductance_per_fOhm_m2": 0.7427, "perfect_crystal's_ballistic_conductance_per_fOhm_m2": {"lower grain": 1.56, "upper grain": 1.6}, "percent_of_channels_reflected": {"lower grain": 52.4, "upper grain": 53.6}, "percent_that_must_reflect_for_want_of_a_channel_at_the_same_wavevector_of_this_cell": {"lower grain": 2.0, "upper grain": 5.0}, "change_in_the_resistance_on_every_other_k_point_percent": -0.2}, "LAK": {"specific_resistance_fOhm_m2": 0.712, "conductance_per_fOhm_m2": 0.746, "perfect_crystal's_ballistic_conductance_per_fOhm_m2": {"lower grain": 1.57, "upper grain": 1.61}, "percent_of_channels_reflected": {"lower grain": 52.6, "upper grain": 53.7}, "percent_that_must_reflect_for_want_of_a_channel_at_the_same_wavevector_of_this_cell": {"lower grain": 2.0, "upper grain": 4.0}, "change_in_the_resistance_on_every_other_k_point_percent": 0.1}}, "its_range_across_methods_as_percent_of_their_mean": 0.7, "resistivity_that_one_such_boundary_across_a_line_every_10_nm_would_add_uOhm_cm": {"r²SCAN": 7.09, "PBEsol": 7.14, "LAK": 7.12}, "the_clean_boundary": {"r²SCAN_energy_J_m2": 2.03, "specific_resistance_fOhm_m2": {"r²SCAN": 0.662, "PBEsol": 0.668, "LAK": 0.664}}, "added_resistance": {"fOhm_m2": {"r²SCAN": 0.047, "PBEsol": 0.046, "LAK": 0.048}, "as_percent_of_the_clean": {"r²SCAN": 7.1, "PBEsol": 6.9, "LAK": 7.3}, "agreement": "Every method has the resistance rise.", "fOhm_m2_on_every_other_k_point": {"r²SCAN": 0.048, "PBEsol": 0.047, "LAK": 0.05}}, "the_boundary": {"about": "In r²SCAN, against the perfect crystal with as many atoms. An atom is disturbed if its dozen or so nearest neighbours lie, as a root mean square, over 0.26 Å from their places on either side. Those counts, the distances and the holes are of the host's atoms alone. A guest's neighbours reach to 1.25 times its shortest bond to another element, allowing for the atoms' sizes.", "guests": [{"height_over_the_boundary's_plane_A": -2.6, "neighbours_A": [["Ru", 1.95], ["Ru", 1.98], ["Ru", 1.99], ["Ru", 2.01], ["Ru", 2.02], ["Ru", 2.05]], "Voronoi_volume_A3": 8.1, "Bader_charge_e": -0.89}], "the_guest_in_the_bulk": {"sort": "an added atom", "neighbours_A": [["Ru", 2.0], ["Ru", 2.0], ["Ru", 2.0], ["Ru", 2.0], ["Ru", 2.0], ["Ru", 2.0]], "Voronoi_volume_A3": 8.0, "Bader_charge_e": -0.9}, "farthest_that_a_host_atom_moved_A": 0.24, "with_the_guests": {"repeat's_area_A2": 118.5, "excess_volume_A3_per_A2": 0.31, "disturbed_atoms_per_nm2": 32.1, "thickness_of_their_layer_A": 5.0, "change_in_pairs_within_3.24_A_per_nm2": {"Ru–Ru": -12.7}, "shortest_distances_A": {"Ru–Ru": {"here": 2.35, "in_the_bulk": 2.64}}, "roomiest_hole's_distance_to_its_atoms_A": {"here": 2.1, "in_the_bulk": 1.89}}, "clean": {"repeat's_area_A2": 118.5, "excess_volume_A3_per_A2": 0.27, "disturbed_atoms_per_nm2": 32.1, "thickness_of_their_layer_A": 5.0, "change_in_pairs_within_3.24_A_per_nm2": {"Ru–Ru": -13.5}, "shortest_distances_A": {"Ru–Ru": {"here": 2.38, "in_the_bulk": 2.64}}, "roomiest_hole's_distance_to_its_atoms_A": {"here": 2.12, "in_the_bulk": 1.89}}}, "structure": {"repeat_in_the_plane_A": [[8.3278, 0.0, 0.0], [3.4715, 14.2352, 0.0]], "lower_crystal": {"fills_the_heights_below_A": 0.0, "vectors_A": [[-8.3278, 0.0, 0.0], [-3.4715, -14.2352, 0.0], [-2.1951, 1.5626, 0.2277]], "atoms_A": [["Ru", 7.104, 7.653, -0.095], ["Ru", 6.452, 6.411, 2.144]]}, "atoms_between_A": [["Ru", 4.678, 6.587, 0.118], ["Ru", 4.919, 9.251, 0.123], ["Ru", 2.509, 8.152, 0.333], ["Ru", 2.722, 10.808, 0.385], ["Ru", 8.649, 9.706, 0.544], ["Ru", 8.852, 12.341, 0.575], ["Ru", 6.441, 11.285, 0.794], ["Ru", 6.65, 13.904, 0.836], ["Ru", 0.973, 1.227, 1.04], ["Ru", 4.239, 12.851, 1.054], ["Ru", 6.907, 0.145, 1.211], ["Ru", 7.134, 2.774, 1.263], ["Ru", 4.726, 1.705, 1.468], ["Ru", 4.897, 4.341, 1.478], ["Ru", 2.49, 3.274, 1.694], ["Ru", 2.717, 5.9, 1.737], ["Ru", 8.649, 4.845, 1.93], ["Ru", 8.866, 7.509, 1.99], ["Ru", 6.468, 6.396, 2.083], ["Ru", 6.69, 9.04, 2.159], ["Ru", 4.268, 7.985, 2.275], ["Ru", 4.472, 10.642, 2.465], ["Ru", 10.374, 9.588, 2.632], ["Ru", 10.605, 12.206, 2.702], ["Ru", 8.213, 11.072, 2.796], ["Ru", 8.431, 13.719, 2.852], ["Ru", 6.003, 12.675, 3.09], ["Ru", 2.714, 1.054, 3.111], ["Ru", 0.32, -0.002, 3.374], ["Ru", 8.892, 2.61, 3.381], ["Ru", 6.637, 4.162, 3.437], ["Ru", 6.476, 1.506, 3.514], ["Ru", 4.248, 3.07, 3.708], ["Ru", 4.541, 5.63, 3.746], ["Ru", 2.172, 7.323, 4.001], ["Ru", 2.112, 4.651, 4.002], ["Ru", 8.123, 6.222, 4.155], ["C", 4.132, 7.584, 4.212], ["Ru", 8.44, 8.907, 4.293], ["Ru", 6.227, 10.399, 4.376], ["Ru", 6.139, 7.738, 4.418], ["Ru", 4.033, 12.057, 4.773], ["Ru", 3.721, 9.472, 4.782], ["Ru", 7.816, 12.406, 4.962], ["Ru", 9.951, 11.023, 5.01], ["Ru", 4.456, 0.832, 5.079], ["Ru", 10.2, 13.621, 5.191], ["Ru", 5.548, 14.072, 5.391], ["Ru", 2.276, 2.401, 5.406], ["Ru", 8.373, 4.052, 5.45], ["Ru", 6.085, 2.883, 5.603], ["Ru", 3.872, 4.367, 6.018], ["Ru", 4.128, 7.06, 6.094], ["Ru", 6.252, 5.432, 6.16], ["Ru", 8.292, 1.389, 6.169], ["Ru", 9.695, 6.346, 6.25], ["Ru", 10.062, 8.977, 6.517], ["Ru", 5.702, 9.124, 6.558], ["Ru", 5.927, 11.753, 6.591], ["Ru", 7.751, 8.001, 6.84], ["Ru", 3.455, 10.883, 7.049], ["Ru", 7.908, 13.479, 7.118], ["Ru", 1.524, 4.051, 7.335], ["Ru", 4.037, 13.392, 7.388], ["Ru", 5.009, 1.748, 7.462], ["Ru", 8.183, 10.814, 7.572], ["Ru", 7.18, 3.411, 7.831], ["Ru", 2.499, 0.959, 7.854], ["Ru", 3.212, 5.799, 7.999], ["Ru", 3.792, 8.498, 8.152], ["Ru", 10.066, 12.595, 8.178], ["Ru", 7.849, 5.864, 8.229], ["Ru", 3.46, 3.31, 8.613], ["Ru", 7.277, 0.923, 8.65], ["Ru", 5.749, 10.232, 8.695], ["Ru", 9.689, 7.591, 8.702], ["Ru", 5.47, 5.074, 8.863], ["Ru", 6.36, 12.736, 8.985], ["Ru", 10.322, 10.129, 9.091], ["Ru", 0.957, 2.593, 9.294], ["Ru", 6.019, 7.642, 9.315], ["Ru", 4.903, 0.138, 9.502], ["Ru", 3.96, 11.836, 9.62], ["Ru", 1.577, 5.153, 9.768], ["Ru", 7.962, 9.321, 9.819], ["Ru", 5.609, 2.644, 9.915], ["Ru", 1.164, 0.128, 10.028], ["Ru", 3.61, 6.861, 10.211], ["Ru", 8.563, 11.842, 10.23], ["Ru", 7.54, 4.305, 10.383], ["Ru", 4.218, 9.367, 10.59], ["Ru", 3.17, 1.78, 10.627], ["Ru", 8.168, 6.853, 10.735], ["Ru", 10.542, 13.528, 10.74], ["Ru", 3.822, 4.313, 11.004], ["Ru", 6.187, 11.068, 11.067], ["Ru", 7.74, 1.81, 11.229], ["Ru", 10.148, 8.528, 11.24], ["Ru", 5.781, 6.031, 11.446], ["Ru", 6.844, 13.572, 11.474], ["Ru", 10.777, 11.058, 11.639], ["Ru", 1.398, 3.502, 11.736], ["Ru", 6.411, 8.544, 11.857], ["Ru", 5.344, 1.01, 11.982], ["Ru", 4.421, 12.747, 12.158], ["Ru", 2.051, 6.05, 12.177], ["Ru", 8.371, 10.236, 12.347], ["Ru", 5.997, 3.553, 12.385], ["Ru", 1.6, 1.013, 12.593], ["Ru", 4.017, 7.75, 12.665], ["Ru", 9.034, 12.758, 12.788], ["Ru", 7.967, 5.235, 12.867], ["Ru", 4.652, 10.278, 13.062], ["Ru", 3.586, 2.721, 13.091], ["Ru", 8.612, 7.765, 13.262], ["Ru", 7.533, 0.213, 13.305], ["Ru", 4.244, 5.255, 13.505], ["Ru", 6.626, 11.959, 13.552], ["Ru", 8.189, 2.744, 13.733], ["Ru", 10.576, 9.453, 13.756], ["Ru", 3.812, 0.246, 13.975], ["Ru", 6.212, 6.945, 13.975], ["Ru", 11.224, 11.972, 14.172], ["Ru", 1.832, 4.44, 14.235], ["Ru", 6.855, 9.472, 14.392], ["Ru", 5.784, 1.938, 14.465], ["Ru", 2.475, 6.976, 14.649], ["Ru", 4.873, 13.662, 14.677], ["Ru", 6.434, 4.467, 14.879], ["Ru", 8.824, 11.164, 14.888], ["Ru", 2.059, 1.955, 15.099], ["Ru", 4.447, 8.661, 15.134], ["Ru", 9.474, 13.688, 15.317], ["Ru", 8.398, 6.152, 15.36], ["Ru", 5.101, 11.188, 15.555], ["Ru", 4.031, 3.647, 15.601]], "upper_crystal": {"fills_the_heights_above_A": 15.683, "vectors_A": [[-8.3278, 0.0, 0.0], [-3.4715, -14.2352, 0.0], [-4.3766, -2.5046, 0.2277]], "atoms_A": [["Ru", 10.581, 9.451, 13.767], ["Ru", 9.051, 8.68, 15.778]]}}, "run_times": ["relaxations of the guest in the boundary's holes, on the learned potential PET-MAD (272 atoms): 782 s on 32 vCPUs (Intel Xeon).", "r²SCAN relaxation of the boundary with its guest, in our DFT code (272 atoms): 23 s on one H200.", "r²SCAN single points of the grains' perfect crystals, in our DFT code, 2 runs (2 atoms): 7 to 12 s each on one H200.", "r²SCAN relaxation of the clean boundary, in our DFT code (270 atoms): 11 s on one H200.", "relaxations of the guest in the perfect crystal's holes, on the learned potential PET-MAD (145 atoms): 63 s on 16 vCPUs (Intel Xeon).", "r²SCAN relaxation of the guest in the perfect crystal, in our DFT code, 3 runs (144 to 145 atoms): 190 to 307 s each on 16 vCPUs (AMD EPYC).", "r²SCAN single point of the perfect supercell, in our DFT code (144 atoms): 56 s on 16 vCPUs (AMD EPYC).", "r²SCAN single point of the guest in the perfect crystal, in our DFT code (145 atoms): 96 s on one H200.", "r²SCAN single point of the perfect supercell, in our DFT code (144 atoms): 72 s on one H200.", "PBEsol relaxation of the bulk, in our DFT code (2 atoms): 8 s on 16 vCPUs (AMD EPYC).", "PBEsol single point of the guest in the perfect crystal, in our DFT code (145 atoms): 54 s on one H200.", "PBEsol single point of the perfect supercell, in our DFT code (144 atoms): 40 s on one H200.", "RPBE relaxation of the bulk, in our DFT code (2 atoms): 9 s on 16 vCPUs (AMD EPYC).", "RPBE single point of the guest in the perfect crystal, in our DFT code (145 atoms): 67 s on one H200.", "RPBE single point of the perfect supercell, in our DFT code (144 atoms): 44 s on one H200.", "r²SCAN single point of the bicrystal with its guests, in our DFT code (272 atoms): 579 s on one H200.", "PBEsol single point of the bicrystal with its guests, in our DFT code (272 atoms): 94 s on one H200.", "PBEsol single points of the grains' perfect crystals, in our DFT code (2 atoms): 11 s on one H200.", "RPBE single point of the bicrystal with its guests, in our DFT code (272 atoms): 95 s on one H200.", "RPBE single points of the grains' perfect crystals, in our DFT code (2 atoms): 26 s on one H200.", "r²SCAN single point of the bicrystal, in our DFT code (270 atoms): 165 s on one H200.", "PBEsol single point of the bicrystal, in our DFT code (270 atoms): 92 s on one H200.", "RPBE single point of the bicrystal, in our DFT code (270 atoms): 92 s on one H200.", "r²SCAN transmission in our DFT code (400 atoms): 783 s on one H100.", "PBEsol transmission in our DFT code, 2 runs (399 to 400 atoms): 405 to 406 s each on one H200.", "LAK transmission in our DFT code, 2 runs (399 to 400 atoms): 498 to 567 s each on one H200.", "r²SCAN transmission in our DFT code (399 atoms): 454 s on one H200.", "r²SCAN relaxation of the boundary with its guests taken out again, in our DFT code (270 atoms): 17 s on one H200."]}